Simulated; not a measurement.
{"formula": "Cr2FeIr", "space_group": "Immm", "property": "orbital make-up of the electronic states", "method": {"name": "r²SCAN, with Löwdin's projections of the states", "program": "our DFT code", "known_error": "In our tests on 61 crystals, our DFT code and VASP agreed within 0.05 eV on a centre and 1 point on a share nine times in ten, but another choice of orbitals often changes a share by 10 to 60% of itself, and typically moves a centre by 0.1 eV, or by 0.3 for an early metal's d and 0.7 for a metal's p."}, "notes": ["Our DFT code projects the states on free atoms' orbitals, made orthogonal by Löwdin's method, and our own script averages over energy, so counts and shares are approximate.", "A shell's centre is the mean energy of the middle 80% of its filled states, over all its element's atoms, and its marks are the means around their 10% and 90% points. Its count includes its share of the bonds, so a formally empty shell has one too.", "Energies are from the Fermi level, and states are counted down to −12 eV, or −17 for Cr 3d. A shell may have gaps between its marks, so its centre is a mean and needn't be a level. Weight in a distant band can pull a mark far out, and the centre too.", "Densities of states are of both spins, and are converged to about 5%, except beside narrow peaks and in dips. Those at the Fermi level are averaged over about 0.1 eV, so beside a steep edge they take in its tail.", "The rest of the states lies in shells that aren't named, such as most elements' outer s, or in no orbital, as between the atoms. Most metals' empty p shells aren't projected on, so their neighbours' counts and shares take in part of that weight.", "These states are calculated without spin–orbit coupling, which would split Ir 5d.", "The remaining notes are on the crystal's structure and ground state.", "r²SCAN puts the magnetic metals Cr, Fe and Co too low in energy beside many of their compounds, so one that has been made can seem unstable, most of all where that element is among its competing phases.", "r²SCAN can give a metal moments that are too large, or that the real one lacks, and can choose the wrong order.", "r²SCAN's large moments on Cr made several metals' volumes over 5% too large in our tests."], "structure": {"cell": {"a": 3.545, "b": 3.777, "c": 7.945}, "sites": [["Cr", "4i", 0, 0, 0.2439], ["Fe", "2b", 0, 0.5, 0.5], ["Ir", "2d", 0.5, 0, 0.5]], "relaxed_in": "r²SCAN", "starting_structure": "a calculated one from the Alexandria database"}, "values": {"filled_shells": {"Cr 3d": {"electrons_per_atom": 5.0, "centre_eV": -2.17, "lower_mark_eV": -4.6, "upper_mark_eV": -0.6}, "Fe 3d": {"electrons_per_atom": 6.5, "centre_eV": -3.38, "lower_mark_eV": -5.1, "upper_mark_eV": -1.1}, "Ir 5d": {"electrons_per_atom": 8.1, "centre_eV": -3.27, "lower_mark_eV": -5.1, "upper_mark_eV": -0.9}}, "states_at_the_fermi_level_per_eV_per_atom": 0.74, "mean_states_per_eV_per_atom_in_ranges_from_the_fermi_level": {"−1.5 to 0 eV": 1.09, "−0.3 to 0 eV": 0.78, "0 to 0.3 eV": 0.59, "0 to 1.5 eV": 0.82}, "shares_at_the_fermi_level_percent": {"Cr 3d": 40, "Fe 3d": 25, "Ir 5d": 17, "the rest": 18}, "states_at_the_fermi_level_per_eV_per_atom_of_its_element": {"Cr 3d": 0.59, "Fe 3d": 0.73, "Ir 5d": 0.51}}, "ground_state": {"method": "r²SCAN", "program": "our DFT code", "energy_above_hull_meV_per_atom": 101, "magnetic_order": "antiferromagnetic"}, "notes_on_the_results": {"notes": ["Within 1.5 eV of the Fermi level the density of states, per eV and atom and averaged over about 0.1 eV, is highest (1.51) at −1.35 eV. Within 1.5 eV of the Fermi level it is lowest (0.53) at +0.20 eV.", "The remaining notes are on the crystal's structure and ground state.", "The crystal's relaxation began in space group I4/mmm with 4 atoms in the primitive cell, and didn't keep that symmetry."]}, "run_times": {"this_property": ["Our DFT code, r²SCAN single point with density of states (8 atoms, 500 k-points, 2,907-point k-mesh for the density of states, spin-polarised): 63 s on 16 vCPUs (AMD EPYC)."]}}